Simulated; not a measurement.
{"formula": "CoAlSi", "space_group": "P2_1/m", "property": "surface energy and work function", "of": {"face": "(1 0 0)", "termination": "Si, with Al at 0.99 Å beneath it as cut"}, "method": {"name": "r²SCAN on a slab", "program": "dft", "known_error": "In our r²SCAN tests, work functions were 0.2 eV too low on average and up to 0.7 (37 faces of 16 crystals), and five elements' mean surface energies within 21% of measurement; compounds' are untested."}, "notes": ["The slab has no spin, so any moment that Co would take up at the face is left out.", "The surface stress is rough: in our test on one face of a metal, it went from 0.8 to 1.9 N/m with the mesh and the thickness.", "The cut breaks 10.7 Al–Si (2.67 Å), 10.7 Co–Si (2.25 Å) and 10.7 Si–Si (2.56 Å) bonds per nm², for the two new faces together.", "The slab is bare and stoichiometric. A learned potential (PET-OMat) chose its cut and starting positions, from which r²SCAN relaxed it. A reconstruction may have been missed, and no other thickness was tried.", "The remaining notes are on the crystal's structure and ground state.", "r²SCAN puts the magnetic metals Cr, Fe and Co too low in energy beside many of their compounds, so one that has been made can seem unstable, most of all where that element is among its competing phases."], "values": {"surface_energy_J_per_m2": 1.36, "work_function_eV": 4.55, "tensile_surface_stress_averaged_over_directions_N_per_m": 1.1, "outer_atoms_move_out_from_slab_middle_A": {"Si": -0.09}}, "structure": {"cell": {"a": 4.54, "b": 3.862, "c": 4.836, "beta": 108.68}, "sites": [["Co", "2e", 0.1217, 0.25, 0.3876], ["Al", "2e", 0.1496, 0.25, 0.8988], ["Si", "2e", 0.6208, 0.25, 0.399]], "relaxed_in": "r²SCAN", "starting_structure": "a calculated one from the Alexandria database", "slab": {"atoms": 24, "thickness_A": 17.2, "surface_cell": {"a": 3.86, "b": 4.84, "gamma": 90.0}}}, "ground_state": {"method": "r²SCAN", "program": "dft", "energy_above_hull_meV_per_atom": 67, "magnetic_order": "none"}, "run_times": {"this_property": ["The learned potential PET-OMat, first guess at the structure, which DFT may not use (6 atoms): 10 s on 4 vCPUs (AMD EPYC).", "The learned potential PET-OMat, screening and relaxations of candidate slabs, 3 runs (at most 112 atoms): from 44 s (1 face) to 1.7 min (14 faces) on 16 vCPUs, summing to 3.2 min.", "r²SCAN relaxation in a fixed cell, 2 runs (80 k-points, cell with vacuum): 40 s (24 atoms, 6 steps) and 66 s (18 atoms, 5 steps) on 4 vCPUs.", "r²SCAN relaxation in a fixed cell (24 atoms, 64 k-points, cell with vacuum, 5 steps): 17 s on 16 vCPUs (AMD EPYC).", "r²SCAN single point, 2 runs (24 atoms, cell with vacuum): 24 s (144 k-points) and 27 s (168 k-points) on 16 vCPUs (AMD EPYC).", "r²SCAN single point, 4 runs: from 17 s (6 atoms, 2,520 k-points) to 70 s (18 atoms, 168 k-points, cell with vacuum) on 4 vCPUs, summing to 2.4 min.", "Together these used 87 vCPU-minutes.", "These runs were for 3 cuts of its faces together."]}}